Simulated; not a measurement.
{"formula": "ScZr6Zn2", "space_group": "C2/m", "property": "Bader charges", "method": {"name": "r²SCAN, with Bader's analysis of the density", "program": "our DFT code", "known_error": "In our tests on over 100 crystals, our DFT code's and VASP's mean charges of an element differed by 0.01 e in the median, and by about 0.3 e at most, in perchlorates, where our DFT code's match a calculation with all the electrons."}, "notes": ["Sites are numbered by element in the order of the structure's list, and are given only where an element's atoms differ by 0.05 e or more.", "A Bader charge is not an oxidation state: in a salt it's usually smaller, and in an alloy it also counts how the atoms share the space.", "Our own script averages the atoms' charges, and gives any maximum of the density on a bond between two like atoms of a non-metal or metalloid to those atoms.", "Electrons between the atoms, as in an electride, count as an atom's unless the density has a maximum there."], "values": {"mean_charges_e": {"Sc": 1.33, "Zr": 0.27, "Zn": -1.48}, "charges_of_unlike_sites_e": {"Zr1": 0.47, "Zr2": 0.23, "Zr3": 0.11}, "mean_basin_volumes_Å3": {"Sc": 13.1, "Zr": 22.0, "Zn": 23.7}}, "structure": {"cell": {"a": 11.642, "b": 3.273, "c": 10.587, "beta": 107.1}, "sites": [["Sc", "2a", 0, 0, 0], ["Zr", "4i", 0.0154, 0, 0.3478], ["Zr", "4i", 0.3114, 0, 0.124], ["Zr", "4i", 0.3092, 0, 0.4095], ["Zn", "4i", 0.3638, 0, 0.7981]], "relaxed_in": "r²SCAN", "starting_structure": "a calculated one from the Alexandria database"}, "ground_state": {"method": "r²SCAN", "program": "our DFT code", "energy_above_hull_meV_per_atom": 65, "magnetic_order": "none"}, "run_times": {"this_property": ["Our DFT code, r²SCAN single point with Bader charges (9 atoms, 540 k-points): 22 s on 16 vCPUs (AMD EPYC)."]}}